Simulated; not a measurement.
{"formula": "LiMgAsO4", "space_group": "Pnma", "property": "orbital make-up of the electronic states", "method": {"name": "r²SCAN, with Löwdin's projections of the states", "program": "our DFT code", "known_error": "In our tests on 61 crystals, our DFT code and VASP agreed within 0.05 eV on a centre and 1 point on a share nine times in ten, but another choice of orbitals often changes a share by 10 to 60% of itself, and typically moves a centre by 0.1 eV, or by 0.3 for an early metal's d and 0.7 for a metal's p."}, "notes": ["Our DFT code projects the states on free atoms' orbitals, made orthogonal by Löwdin's method, and our own script averages over energy, so counts and shares are approximate.", "A shell's centre is the mean energy of the middle 80% of its filled states, over all its element's atoms, and its marks are the means around their 10% and 90% points. Its count includes its share of the bonds, so a formally empty shell has one too.", "What a shell has below the lowest energy that is counted, as in the 2s bands of N, O and F, is left out, so its count can be short.", "Energies are from the valence-band top, and states are counted down to −12 eV, or −17 for As 4s. A shell may have gaps between its marks, so its centre is a mean and needn't be a level. Weight in a distant band can pull a mark far out, and the centre too.", "The shares of the highest filled and the lowest empty state are means over any states that are degenerate with them. Those within 0.3 eV can differ, since a flatter band nearby can outweigh that state.", "The remaining notes are on the crystal's structure and ground state.", "The gap in r²SCAN is typically 20 to 30% too narrow, by our tests."], "caution": "Some of these results are doubtful; see the notes after them.", "values": {"filled_shells": {"As 4s": {"electrons_per_atom": 0.5, "centre_eV": -7.92, "lower_mark_eV": -8.1, "upper_mark_eV": -7.7}, "As 4p": {"electrons_per_atom": 1.2, "centre_eV": -4.44, "lower_mark_eV": -5.2, "upper_mark_eV": -3.1}, "O 2p": {"electrons_per_atom": 5.1, "centre_eV": -2.13, "lower_mark_eV": -5.2, "upper_mark_eV": -0.5}}, "shares_within_0.3_eV_of_the_valence_band_top_percent": {"O 2p": 99, "the rest": 1}, "shares_within_0.3_eV_of_the_conduction_band_bottom_percent": {"O 2p": 22, "As 4s": 17, "As 4p": 1, "the rest": 60}, "shares_of_the_highest_filled_state_percent": {"O 2p": 99, "the rest": 1}, "shares_of_the_lowest_empty_state_percent": {"O 2p": 19, "As 4s": 16, "As 4p": 1, "the rest": 64}}, "structure": {"cell": {"a": 10.404, "b": 5.958, "c": 4.866}, "sites": [["Li", "4a", 0, 0, 0], ["Mg", "4c", 0.2257, 0.25, 0.4921], ["As", "4c", 0.4063, 0.25, 0.9325], ["O", "4c", 0.0555, 0.25, 0.7046], ["O", "4c", 0.4026, 0.25, 0.2766], ["O", "8d", 0.1701, 0.531, 0.2773]], "relaxed_in": "r²SCAN", "starting_structure": "a calculated one from the Materials Project"}, "ground_state": {"method": "r²SCAN", "program": "our DFT code", "energy_above_hull_meV_per_atom": 3, "magnetic_order": "none"}, "notes_on_the_results": {"notes": ["The rest of the states lies in shells that aren't named, such as most elements' outer s, or in no orbital, as between the atoms. At the conduction-band bottom it is so large that the named shells are a poor description. Most metals' empty p shells aren't projected on, so their neighbours' counts and shares take in part of that weight."]}, "run_times": {"this_property": ["Our DFT code, r²SCAN single point with density of states (28 atoms, 75 k-points, 720-point k-mesh for the density of states): 35 s on 16 vCPUs (AMD EPYC)."]}}